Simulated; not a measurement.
{"subject": "AlAs with Be on 1.56% of the Al sites (3.4×10²⁰ cm⁻³)", "series": ["Dopants on 1.56% of the Al sites of AlAs (3.4×10²⁰ cm⁻³)", "Be on Al in AlAs"], "host": {"name": "AlAs", "space_group": "F-43m", "conventional_vectors_ang": {"a": [5.679, 0.0, 0.0], "b": [0.0, 0.0, 5.679], "c": [0.0, -5.679, 0.0]}, "about": "Its lattice was relaxed beforehand in our DFT code, with r²SCAN.", "conduction_edge_at": "X", "valence_edge_at": "Γ"}, "cell": {"about": "One neutral dopant in a periodic cell with the undoped lattice, so the dopants form an ordered array, all of them substitutional, with no pairs, clusters or compensating defects. It doesn't show whether so much can be dissolved, or how much of it would be active in a real sample. In particular, one neutral dopant can't form a negative DX centre by taking another's electron.", "formula": "Al63As64Be", "nearest_dopants_apart_ang": 16.1, "vectors_ang": [[0.0, 11.357, 11.357], [11.357, 0.0, 11.357], [11.357, 11.357, 0.0]]}, "structure": {"method": "r²SCAN in VASP 6.6.1 (our patched build), on a k-mesh of 3×3×3, through Γ, with our own optimiser. PBEsol first relaxed 6 starts with no symmetry in a cell of 64 atoms: the dopant on its site, with its neighbours moved out or in, with a bond broken in either of two ways, and shaken. r²SCAN then relaxed the lowest few there, each with the symmetry that it nearly had, and the best once more with no symmetry and a bond stretched. The lowest, and up to three others that might be lower at this concentration, were then relaxed in this cell. A form with less symmetry is taken only if it's lower by about 0.03 eV. In r²SCAN, a dopant whose valence differs from the replaced atom's began with a moment, and unless one is given lost it, or was lower without it. A hybrid's own relaxation, which wasn't run, might trap a carrier that this leaves free.", "site": "Al site, beside 4 As", "point_group": "-43m", "keeps_the_site's_symmetry": true, "dopant's_move_ang": 0.0, "bonds_ang": ["As 2.313", "As 2.313", "As 2.313", "As 2.313"], "the_replaced_atom's_bonds_ang": ["As 2.459", "As 2.459", "As 2.459", "As 2.459"], "atoms_near_the_dopant_ang": ["Be 0.000 0.000 0.000", "As 1.336 -1.335 -1.335", "As 1.336 1.336 1.336", "As -1.335 -1.335 1.336", "As -1.336 1.336 -1.335", "Al 2.802 2.802 0.025", "Al -2.802 -2.802 0.025", "Al 2.802 0.025 2.802", "Al -0.025 -2.802 2.802", "Al -2.802 0.025 -2.802", "Al -0.025 2.802 -2.802", "Al 0.025 2.802 2.802", "Al -2.802 -0.025 2.802", "Al -2.802 2.802 -0.025", "Al 0.025 -2.802 -2.802", "Al 2.802 -0.025 -2.802", "Al 2.802 -2.802 -0.025"]}, "lattice_strain": {"method": "r²SCAN in VASP 6.6.1 (our patched build): the doped cell's stress, less the undoped cell's and corrected for the plane waves' cutoff and the forces left on its atoms, over the host's stiffness. This is the strain that would free the cell, to first order, averaged over the dopant's orientations. It includes the free carriers' own effect. The bands below are at the undoped lattice, and the gap's further change is the undoped host's under this strain, in r²SCAN.", "known_error": "Against measured lattices, for 17 dopants in Si, Ge, diamond, GaAs, GaSb and two oxides, the median error in the strain over the dopants' density was 0.25 Å³, or 9%, with every sign right, which passed our check. In those oxides, Nb's in SrTiO₃ was 1% too large, and Sn's in In₂O₃ 37% too small. It has no layered host.", "mean_linear_strain_percent": -0.122, "linear_strain_over_the_dopants'_density_ang3": -3.57, "gap's_further_change_eV": -0.006}, "bands": {"method": "Each method is a self-consistent run in VASP 6.6.1 (our patched build) on the structure above, with a Gaussian smearing of 0.08 eV and no spin–orbit coupling. Our own script unfolds its orbitals by projecting them on the host's Bloch states. A doped cell's band edge is where most of the weight of the host's edge state has gone, so the dopant's own states may lie in the gap beyond it. Where the dopant splits degenerate states, an edge or valley is the mean of those that fold onto one k-point of the cell. Changes are from the same cell with no dopant, and an edge's own shift is against the mean potential at the cores of the host's atoms beyond the dopant's neighbours. A share on an atom is that of the weight within all the atoms' spheres. Carriers count as free where over half of their orbital (or 35%, if that gives a whole number of them) lies on the host's few states nearest the edge, or nearly all on its nearest dozen, and the edge itself holds some. Two filled orbitals that share one such state evenly count as one. The plane waves reach 330 eV, with the PAW files Al_GW, As_GW and Be_GW. The undoped host's Fermi surface for that many carriers comes from fine k-meshes of its primitive cell, in the same method, at 0 K, and gives the rigid bands' values. The unfolded band's shift and slope at 4 pairs of k-points then give the values with the dopant, and those with the same carriers in a uniform background in its place. Those points lie away from the array's Bragg planes, on HSE06's surface for the nearest of 0.5, 1, 2 or 3 carriers in the cell. An ordered array also slows an orbital just by mixing in the host's states that it folds nearby, as a random alloy wouldn't. So the slope is divided by that which the same mixture of up to 14 of the nearest would have in the rigid bands. The Fermi level and the edges keep the array's repulsion between those states, except among nearly level ones, whose mean is taken. The optical mass is ne²/ε₀ωp², with ωp unscreened, so a measured plasma edge lies lower by about √ε∞. It has no enhancement by phonons. None of these functionals has the carriers' dynamical screening, which narrows a real doped crystal's gap, and only the hybrid has part of their exchange. The array folds host states near the valence edge onto each other, and the dopant's self-consistent potential mixes them. The scattering potential is the root-mean-square matrix element between those that first become nearly level, about 0.13 eV from the edge and 0.48 Å⁻¹ apart, times the cell's volume. Where a second band is nearly level at the same wavevector, the mean includes the element with it too, which may be zero by symmetry. In the Born approximation the rate of scattering between them goes as its square. It isn't a mobility, and says nothing of scattering between other states. It's left out where the dopant mixes them strongly with further levels.", "known_error": "The masses missed our check against measured plasma energies: for 10 pairs of host and dopant, HSE06's median error was 32%, and the meta-GGAs' 19 to 34%. In HSE06, Mo in In₂O₃ got no mass, and counts as a miss. P in Ge was within 1%, Sn in In₂O₃ about 10% too light, C in GaAs 45% too heavy, and Nb in SrTiO₃ 65% too light. Two labs' masses for Al in ZnO themselves differ by a factor of 1.8. The rise of the absorption edge, or of the Fermi level over the valence edge, missed our check: for 10 donors in oxides and GaN, HSE06's was always above the measured one, by a median of 0.24 eV, or 82%, and the meta-GGAs' by 0.23 to 0.29 eV. It had the right order in 39 of the 41 pairs of one lab's samples that differ by over 0.05 eV. The gap's narrowing by carriers missed our check: for Si in β-Ga₂O₃ and Zn in GaAs, HSE06 gave only about 12% of that inferred from measurements, and the meta-GGAs about 5%. In our tests on F in ZnO and Al in Si, a cutoff of 620 eV with finer grids moved the meta-GGAs' change of gap, Fermi level and mass by at most 1%. For Al in 54 atoms of Si, a finer k-mesh moved HSE06's by 3%, 1% and under 1%. The array's shape matters. For 147 dopants in two shapes of cell, scaled to one concentration, r²SCAN's change of gap differed by a median of 0.012 eV (28% of it), and for one in ten by over 0.04 eV, or more than its own size. Between two shapes of cell, for 120 donors and acceptors in r²SCAN, the dopant's effect on the Fermi level differed by a median of 0.006 eV (2% of its depth), and for one in ten by over 0.04 eV (9%). Its effect on the mass differed by under 4% of the mass for nine in ten.", "r²SCAN, a meta-GGA": {"k_mesh": "5×5×5, through Γ", "spin": "It was run without spin.", "outcome": "Each dopant gives 1 free hole to the host's valence band, or 3.4×10²⁰ cm⁻³.", "undoped_gap_eV": 1.808, "gap_change_eV": -0.019, "conduction_edge": {"shift_eV": 0.034, "weight_kept_percent": 100, "on_the_dopant_percent": 0.4}, "valence_edge": {"shift_eV": 0.052, "weight_kept_percent": 97, "on_the_dopant_percent": 0.7}, "free_holes": {"with_the_dopant": {"fermi_level_below_the_valence_edge_eV": 0.09, "fermi_level_below_the_conduction_edge_eV": 1.879, "optical_mass_in_electron_masses": 0.537, "unscreened_plasma_energy_eV": 0.936}, "undoped_in_a_uniform_background": {"gap_change_eV": 0.012, "fermi_level_below_the_valence_edge_eV": 0.09, "optical_mass_in_electron_masses": 0.528, "unscreened_plasma_energy_eV": 0.944}, "undoped_with_rigid_bands": {"fermi_level_below_the_valence_edge_eV": 0.09, "optical_mass_in_electron_masses": 0.527, "unscreened_plasma_energy_eV": 0.945, "states_at_the_fermi_level_per_eV_cm3": 5.6e+21}, "rigid_bands'_change_with_spin_orbit_coupling": {"fermi_level's_depth_eV": 0.065, "optical_mass_percent": 25}}, "band_at_the_fermi_surface": {"slope_over_the_undoped_band's": 0.98, "at_each_pair_of_k_points": [0.98, 0.98, 0.98, 0.98], "with_only_the_seven_nearest_put_down_to_the_array": 0.98, "with_the_array's_own_slowing": 0.95, "weight_kept_percent": 95, "on_the_dopant_percent": 0.8, "mostly_in_its_shell": "p", "on_the_replaced_atom_when_undoped_percent": 0.3}, "scattering_potential_for_holes_eV_ang3": 34.0}, "TASK, a meta-GGA made for band gaps": {"k_mesh": "5×5×5, through Γ", "spin": "It was run without spin.", "outcome": "Each dopant gives 1 free hole to the host's valence band, or 3.4×10²⁰ cm⁻³.", "undoped_gap_eV": 2.451, "gap_change_eV": -0.024, "conduction_edge": {"shift_eV": 0.037, "weight_kept_percent": 100, "on_the_dopant_percent": 0.4}, "valence_edge": {"shift_eV": 0.061, "weight_kept_percent": 96, "on_the_dopant_percent": 0.7}, "free_holes": {"with_the_dopant": {"fermi_level_below_the_valence_edge_eV": 0.09, "fermi_level_below_the_conduction_edge_eV": 2.517, "optical_mass_in_electron_masses": 0.542, "unscreened_plasma_energy_eV": 0.932}, "undoped_in_a_uniform_background": {"gap_change_eV": 0.014, "fermi_level_below_the_valence_edge_eV": 0.091, "optical_mass_in_electron_masses": 0.529, "unscreened_plasma_energy_eV": 0.943}, "undoped_with_rigid_bands": {"fermi_level_below_the_valence_edge_eV": 0.091, "optical_mass_in_electron_masses": 0.528, "unscreened_plasma_energy_eV": 0.944, "states_at_the_fermi_level_per_eV_cm3": 5.6e+21}}, "band_at_the_fermi_surface": {"slope_over_the_undoped_band's": 0.97, "at_each_pair_of_k_points": [0.98, 0.98, 0.97, 0.97], "with_only_the_seven_nearest_put_down_to_the_array": 0.98, "with_the_array's_own_slowing": 0.94, "weight_kept_percent": 94, "on_the_dopant_percent": 0.8, "mostly_in_its_shell": "p", "on_the_replaced_atom_when_undoped_percent": 0.2}, "scattering_potential_for_holes_eV_ang3": 36.0}, "LAK, a meta-GGA made for gaps and bonding": {"k_mesh": "5×5×5, through Γ", "spin": "It was run without spin.", "outcome": "Each dopant gives 1 free hole to the host's valence band, or 3.4×10²⁰ cm⁻³.", "undoped_gap_eV": 2.168, "gap_change_eV": -0.023, "conduction_edge": {"shift_eV": 0.034, "weight_kept_percent": 100, "on_the_dopant_percent": 0.4}, "valence_edge": {"shift_eV": 0.057, "weight_kept_percent": 97, "on_the_dopant_percent": 0.8}, "free_holes": {"with_the_dopant": {"fermi_level_below_the_valence_edge_eV": 0.091, "fermi_level_below_the_conduction_edge_eV": 2.236, "optical_mass_in_electron_masses": 0.554, "unscreened_plasma_energy_eV": 0.922}, "undoped_in_a_uniform_background": {"gap_change_eV": 0.011, "fermi_level_below_the_valence_edge_eV": 0.092, "optical_mass_in_electron_masses": 0.542, "unscreened_plasma_energy_eV": 0.931}, "undoped_with_rigid_bands": {"fermi_level_below_the_valence_edge_eV": 0.092, "optical_mass_in_electron_masses": 0.541, "unscreened_plasma_energy_eV": 0.932, "states_at_the_fermi_level_per_eV_cm3": 5.5e+21}}, "band_at_the_fermi_surface": {"slope_over_the_undoped_band's": 0.98, "at_each_pair_of_k_points": [0.98, 0.98, 0.98, 0.98], "with_only_the_seven_nearest_put_down_to_the_array": 0.98, "with_the_array's_own_slowing": 0.94, "weight_kept_percent": 95, "on_the_dopant_percent": 0.9, "mostly_in_its_shell": "p", "on_the_replaced_atom_when_undoped_percent": 0.3}, "scattering_potential_for_holes_eV_ang3": 35.0}, "no_result": {"HSE06": "It wasn't run in this cell."}, "agreement": "The methods agree on the number of free carriers. At the undoped lattice the gap narrows in r²SCAN, TASK and LAK. Against the rigid bands', the optical mass changes by no more than 8% in r²SCAN, TASK and LAK."}, "run_times": ["PBEsol relaxation of a doped cell in VASP, 6 runs (64 atoms): 187 to 377 s each on 8 vCPUs (Intel Xeon).", "r²SCAN relaxation of a doped cell in VASP (64 atoms): 375 s on 16 vCPUs (AMD EPYC).", "r²SCAN relaxation of a doped cell in VASP, 2 runs (64 to 128 atoms): 734 to 862 s each on 32 vCPUs (AMD EPYC).", "r²SCAN bands of the doped cell in VASP (128 atoms): 2,171 s on 32 vCPUs (AMD EPYC).", "r²SCAN stress of the doped cell in VASP (128 atoms): 1,694 s on 32 vCPUs (Intel Xeon).", "r²SCAN stress of the undoped cell in VASP (128 atoms): 2,025 s on 32 vCPUs (Intel Xeon).", "r²SCAN bands of the undoped cell in VASP (128 atoms): 1,588 s on 32 vCPUs (AMD EPYC).", "r²SCAN bands of the undoped cell with carriers in a uniform background in VASP (128 atoms): 1,582 s on 32 vCPUs (AMD EPYC).", "TASK bands of the doped cell in VASP (128 atoms): 1,532 s on 32 vCPUs (Intel Xeon).", "TASK bands of the undoped cell in VASP (128 atoms): 1,574 s on 32 vCPUs (AMD EPYC).", "TASK bands of the undoped cell with carriers in a uniform background in VASP (128 atoms): 1,496 s on 32 vCPUs (Intel Xeon).", "LAK bands of the doped cell in VASP (128 atoms): 2,073 s on 32 vCPUs (Intel Xeon).", "LAK bands of the undoped cell in VASP (128 atoms): 1,890 s on 32 vCPUs (AMD EPYC).", "LAK bands of the undoped cell with carriers in a uniform background in VASP (128 atoms): 1,885 s on 32 vCPUs (AMD EPYC)."]}